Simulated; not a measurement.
{"formula": "Sr2Mg6Au3", "space_group": "P-62m", "property": "optical response and colour of a metal", "method": {"name": "r²SCAN", "program": "dft", "known_error": "In our tests on 21 metals, its reflectance near 633 nm missed the measured one by 4 percentage points in the median, but by 19 to 28 in copper, TiN and AuAl₂, and in an earlier test by 38 in VN."}, "notes": ["The spectrum is that of independent particles, without local fields or spin–orbit coupling. The free electrons' damping isn't calculated, but taken as 0.1 eV. The transitions between bands are smeared by 0.1 eV, and their lifetimes, which would smooth peaks and dips, are left out.", "A reflectance is a flat surface's at normal incidence, and the colour is that of its mirror reflection in daylight. They and ε are means over polarisations. The film is free-standing and has that mean ε, and the sunlight is AM1.5G. The sphere is far smaller than the wavelength, and a value for a range is a mean over photon energy.", "r²SCAN puts the filled d bands of Au too high, so any transitions from them begin too low, in a true metal by some tenths of an eV.", "The lowest plasmon is taken as the first energy at which ε₁ rises through zero with an ε₂ under 2, or under 5 if that zero is sharp. The strongest peak of energy loss can lie far higher. Over 8 eV ε₁ often grazes zero, so the plasmon can be many eV wide, and another zero could have counted. Its energy hasn't been tested against measurement."], "structure": {"cell": {"a": 8.466, "c": 4.455}, "sites": [["Sr", "2c", "1/3", "2/3", 0], ["Mg", "3f", 0.2056, 0, 0], ["Mg", "3g", 0.7052, 0, 0.5], ["Au", "3g", 0.3803, 0, 0.5]], "relaxed_in": "r²SCAN", "starting_structure": "a calculated one from the Alexandria database"}, "values": {"unscreened_plasma_energy_of_free_electrons_eV": 4.62, "least_unscreened_plasma_energy_over_polarisations_eV": 4.15, "polarisation_of_plasmon_and_onset": "along c", "lowest_plasmon_eV": 9.68, "interband_onset_eV": null, "reflectance_percent": {"450 nm": 78, "550 nm": 80, "633 nm": 82, "650 nm": 82}, "permittivity_at_633_nm": {"ε1": -17, "ε2": 8.4}, "interband_ε2": {"0.5 eV": 103, "0.75 eV": 48, "1 eV": 46, "1.25 eV": 26, "1.5 eV": 17, "2 eV": 7.7, "3 eV": 2.7, "5 eV": 3.0}, "plasmonic_quality_−ε1/ε2_at_633_nm": 2.0, "colour_CIELAB": {"L*": 91, "a*": 2, "b*": 2, "C*": 3}, "sunlight_absorbed_by_an_opaque_piece_percent": 20, "daylight_through_a_10_nm_film_percent": 41, "width_of_hyperbolic_range_eV": 0.0, "absorption_of_a_small_sphere_in_water_um2_per_um3": {"400 to 700 nm": 28, "700 to 1350 nm": 2.7}, "mean_interband_ε2_from_800_to_2500_nm": 43}, "ground_state": {"method": "r²SCAN", "program": "dft", "energy_above_hull_meV_per_atom": 100, "magnetic_order": "none"}, "notes_on_the_results": {"notes": ["The free electrons' plasma energy is 4.62 eV (4.2 across c and 5.4 along c). The plasmon is given for light polarised along c, where the crystal conducts best. With the transitions between bands, the lowest plasmon lies at 9.68 eV, where that polarisation's ε₁ rises through zero and ε₂, with the free electrons' part, is 0.78.", "Up to 8 eV, the mean ε₂ of the transitions between bands has a local peak of 3.1 at 5.2 eV. For light polarised along c, the ε₂ of the transitions between bands is already over 1 at 0.3 eV, the lowest energy that is looked at, so no onset is given. A clear window, in which it stays under 1 just above the plasmon, is looked for only where the plasmon lies under 5 eV.", "Between 0.5 and 5 eV, a small sphere of it in water absorbs with its most prominent peak at 3.91 eV, where its cross-section for each volume is 145 μm² per μm³ and ε is −2.8 + 2.1i for the polarisation that absorbs most. The sphere's plasmon needs ε₁ near −3.5 and a small ε₂."]}, "run_times": {"this_property": ["r²SCAN single point with independent-particle optics (11 atoms, 250 k-points, 159 bands, k·p interpolation between the k-points): 69 s on 4 vCPUs (AMD EPYC)."]}}